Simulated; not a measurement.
{"formula": "Rb2CuCl3F", "space_group": "Amm2", "property": "effective masses", "method": {"name": "r²SCAN+rVV10 without spin–orbit coupling or phonons, as the bare bands' conductivity masses, averaged over each edge's carriers at 300 K", "program": "The DFT code and BoltzTraP2 26.3.1"}, "notes": ["A carrier's mass is the harmonic mean over directions.", "The distance to the next band is the least at one k-point, among the states within 0.1 eV of the edge.", "The moments are held in their order, which a real crystal may have lost at 300 K. Another order, even of nearly the same energy, can halve or double a heavy mass.", "Values are capped at 50 mₑ. A heavier mass is only rough, and the interpolation's noise can make it far too light.", "The remaining notes are on the crystal's structure and ground state.", "A non-collinear magnetic order, of which none was calculated, may be lower.", "Without a U, the gap in r²SCAN+rVV10 of a compound with moments on an open d shell can be several times too narrow.", "r²SCAN+rVV10 can choose the wrong magnetic order, or give one to a crystal that really has none."], "caution": "Some of these results are doubtful; see the notes after them.", "values": {"electron_mass_mₑ": 10, "electron_masses_by_direction_mₑ": {"along b": 3.9, "along c": 29, "along a": "over 50"}, "electron_density_of_states_mass_mₑ": 13, "effective_density_of_conduction_states_at_300_K_per_cm3": 1.2e+21, "distance_to_the_next_conduction_band_of_its_spin_eV": 2.69, "hole_mass_mₑ": 5.5, "hole_masses_by_direction_mₑ": {"along b": 2.2, "along c": 11, "along a": "over 50"}, "hole_density_of_states_mass_mₑ": 10, "effective_density_of_valence_states_at_300_K_per_cm3": 8e+20, "distance_to_the_next_valence_band_of_its_spin_eV": 0.59}, "structure": {"cell": {"a": 4.007, "b": 9.118, "c": 10.505}, "sites": [["Rb", "4d", 0, 0.2165, 0], ["Cu", "2b", 0.5, 0, 0.2536], ["Cl", "2b", 0.5, 0, 0.4664], ["Cl", "4e", 0.5, 0.2484, 0.2481], ["F", "2b", 0.5, 0, 0.0719]], "relaxed_in": "r²SCAN+rVV10", "starting_structure": "a calculated one, made by putting other elements into a structure from the Materials Project or the Crystallography Open Database and relaxing it with the learned potential PET-OMat"}, "ground_state": {"method": "r²SCAN+rVV10", "program": "dft", "energy_above_hull_meV_per_atom": 50, "magnetic_order": "antiferromagnetic"}, "notes_on_the_results": {"notes": ["Electrons: 3.94 mₑ along b, 29.3 along c and 6300 along a, with a harmonic mean of 10.4. Their density-of-states mass, with all bands and valleys, is 13.1 mₑ. At the edge's own wavevector, the next band of its spin lies 3.61 eV higher. Among the states within 0.1 eV of the edge, that vertical distance falls to about 2.69 eV.", "Holes: 2.20 mₑ along b, 10.9 along c and 14000 along a, with a harmonic mean of 5.48. Their density-of-states mass, with all bands and valleys, is 10.1 mₑ. At the edge's own wavevector, the next band of its spin lies 0.72 eV lower. Among the states within 0.1 eV of the edge, that vertical distance falls to about 0.59 eV.", "The gap of these bands, 1.45 eV, is well under HSE06's, 3.26, but HSE06 can overstate the gaps of such compounds, so either may be the nearer.", "The magnetic cell is twice as large as the crystal's primitive cell. That folds the bands, so the next band can be the same one, brought from another wavevector."], "on_the_method": {"known_error": "We have no test on magnets or on bands as narrow as its electrons' and holes', whose masses depend strongly on the functional, and whose real carriers often hop as small polarons."}}, "run_times": {"this_property": ["r²SCAN+rVV10 single point with band energies, 4 runs (14 atoms, 96 k-points, spin-polarised): from 25 s (bands at 27 k-points) to 1.7 min (bands at 162 k-points) on 16 vCPUs, summing to 4.3 min.", "BoltzTraP2, band interpolation and Boltzmann transport (14 atoms, 4 bands, 149 irreducible k-points): 1 s on 4 vCPUs (AMD EPYC).", "Together these used 69 vCPU-minutes."]}}